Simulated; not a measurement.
{"formula": "BaFe2(PO4)2", "space_group": "P1", "property": "dielectric response", "method": {"name": "r²SCAN+U (U = 2.5 eV on Fe) finite displacements for the vibrations and the Born charges, by forces and Berry phases, and HSE06 perturbation theory for the electronic permittivity, at 0 K, in its magnetic order", "program": "dft", "known_error": "In our tests of this method on magnetic insulators in which HSE06 gave a value, most of them with a U, the electronic permittivity was typically 5% from the measured one (12 crystals, whose mean errors reached 10%), and the static one typically 7% (15, many measured at room temperature, whose mean errors reached 21%)."}, "notes": ["Perturbation theory here doesn't take r²SCAN with spin, so the electronic permittivity is HSE06's, on the same structure.", "The indices and the reflectance, at normal incidence, hold well below the gap and above the vibrations, and the polarisability is by Clausius and Mossotti's relation. A single permittivity is a mean over directions, and the single index and the reflectance follow from the mean electronic permittivity. The principal indices are listed lowest first, and the birefringence is their spread.", "Tensors have x along a and y in the plane of a and b, and a Born tensor is that of the atom at its site's listed position, with a row for each direction of the field. An element's sites are numbered in the structure's order.", "The listed frequencies are harmonic, at Γ and transverse, with each degenerate set given once. Stability away from Γ wasn't calculated.", "The static permittivity is for a cell that keeps its shape, so it leaves out any part from a piezoelectric strain.", "The remaining notes are on the crystal's structure and ground state.", "In our tests on oxides, the gap in r²SCAN with a U missed measured ones by 0.5 eV on average, and was about as often too wide as too narrow.", "r²SCAN+U can choose the wrong magnetic order, or give one to a crystal that really has none.", "With a U, an order of the d orbitals can distort a crystal far more than it really does."], "values": {"static_permittivity": 9.97, "electronic_permittivity": 3.12, "ionic_permittivity": 6.84, "refractive_index": 1.77, "principal_refractive_indices": [1.719, 1.778, 1.804], "birefringence": 0.085, "reflectance_below_the_gap": 0.077, "electronic_polarisability_Å3_per_formula_unit": 16.0, "static_permittivity_tensor": [[9.98, -0.22, -0.01], [-0.22, 10.1, 0], [-0.01, 0, 9.8]], "electronic_permittivity_tensor": [[3.26, 0, 0.01], [0, 3.16, 0], [0.01, 0, 2.96]], "born_charges_e": [{"site": "Ba", "mean": 2.77, "tensor": [[2.75, 0.01, 0.02], [-0.02, 2.74, 0], [0, 0, 2.82]]}, {"site": "Fe1", "mean": 2.31, "tensor": [[2.35, 0.26, 0], [0.37, 2.56, 0.16], [0.05, 0.13, 2.01]]}, {"site": "Fe2", "mean": 2.35, "tensor": [[2.43, -0.29, 0.07], [-0.39, 2.61, -0.12], [0.08, -0.12, 2.01]]}, {"site": "P1", "mean": 3.58, "tensor": [[3.64, -0.04, 0.04], [-0.02, 3.54, -0.01], [0, -0.01, 3.55]]}, {"site": "P2", "mean": 3.58, "tensor": [[3.48, 0, 0.01], [0.04, 3.68, -0.01], [-0.01, 0.01, 3.56]]}, {"site": "O1", "mean": -1.93, "tensor": [[-2.55, -0.02, -0.73], [-0.04, -1.66, 0.04], [-0.64, 0.06, -1.57]]}, {"site": "O2", "mean": -1.83, "tensor": [[-1.7, 0.49, 0.23], [0.44, -2.21, -0.62], [0.18, -0.57, -1.57]]}, {"site": "O3", "mean": -1.74, "tensor": [[-1.47, -0.02, 0.04], [-0.01, -1.49, 0.01], [0.08, 0.02, -2.27]]}, {"site": "O4", "mean": -1.82, "tensor": [[-1.66, -0.38, 0.36], [-0.43, -2.25, 0.49], [0.33, 0.41, -1.55]]}, {"site": "O5", "mean": -1.85, "tensor": [[-1.64, -0.44, 0.35], [-0.38, -2.32, 0.58], [0.29, 0.5, -1.58]]}, {"site": "O6", "mean": -1.74, "tensor": [[-1.47, 0, -0.02], [0.01, -1.48, -0.01], [-0.04, -0.01, -2.27]]}, {"site": "O7", "mean": -1.83, "tensor": [[-1.77, 0.48, 0.26], [0.51, -2.14, -0.56], [0.21, -0.49, -1.57]]}, {"site": "O8", "mean": -1.85, "tensor": [[-2.39, -0.06, -0.64], [-0.08, -1.59, 0.04], [-0.54, 0.07, -1.56]]}], "infrared_active_frequencies_cm-1": [83, 84, 98, 133, 151, 162, 172, 181, 187, 190, 229, 237, 248, 254, 264, 308, 349, 384, 418, 428, 438, 451, 509, 557, 574, 582, 586, 591, 914, 931, 938, 946, 947, 956, 1088, 1168], "permittivity_that_each_adds": [0.56, 0.73, 1.65, 0.1, 0.0, 0.05, 0.11, 0.04, 0.2, 0.2, 0.88, 0.1, 0.83, 0.07, 0.01, 0.31, 0.0, 0.0, 0.0, 0.0, 0.01, 0.03, 0.12, 0.0, 0.09, 0.09, 0.01, 0.0, 0.12, 0.09, 0.12, 0.02, 0.05, 0.11, 0.13, 0.0], "other_optical_frequencies_cm-1": [], "highest_polar_longitudinal_frequency_cm-1": 1171}, "structure": {"cell": {"a": 4.882, "b": 4.887, "c": 8.27, "alpha": 73.25, "beta": 73.7, "gamma": 60.16}, "sites": [["Ba", "1a", 0, 0, 0], ["Fe", "1a", 0.1728, 0.1665, 0.4898], ["Fe", "1a", 0.8265, 0.8405, 0.5106], ["P", "1a", 0.4232, 0.4301, 0.7279], ["P", "1a", 0.5822, 0.5792, 0.2728], ["O", "1a", 0.1552, 0.4438, 0.6528], ["O", "1a", 0.2579, 0.853, 0.3394], ["O", "1a", 0.3497, 0.3614, 0.9215], ["O", "1a", 0.4347, 0.7567, 0.6679], ["O", "1a", 0.5769, 0.2495, 0.3419], ["O", "1a", 0.6369, 0.6411, 0.0791], ["O", "1a", 0.7536, 0.1609, 0.665], ["O", "1a", 0.8579, 0.5733, 0.3352]], "relaxed_in": "r²SCAN+U (U = 2.5 eV on Fe)", "starting_structure": "a calculated one from the Materials Project"}, "ground_state": {"method": "r²SCAN+U", "program": "dft", "energy_above_hull_meV_per_atom": 0, "magnetic_order": "antiferromagnetic"}, "notes_on_the_results": {"notes": ["Of the 6.84 that the ions add to the mean permittivity, 1.65 comes from the vibration at 98 cm⁻¹ (kinetic energy 67% Ba and 20% O), 0.88 from that at 229 cm⁻¹ (51% Fe and 40% O) and 0.83 from that at 248 cm⁻¹ (57% Fe and 35% O). The lowest vibration that adds 0.1 or more is at 83 cm⁻¹ (66% Ba, 17% Fe and 13% O), and adds 0.56. The polar vibrations' mean frequency, weighted by what each adds and taken over inverse squares, is 128 cm⁻¹.", "The lowest optical vibration's kinetic energy is 66% Ba, 17% Fe and 13% O, and the highest one's 56% O and 44% P.", "For comparison, the crystal was relaxed again and calculated wholly in PBEsol, with a U of 3.5 eV on Fe. Its volume there is 1.3% smaller. That gives a mean electronic permittivity of 3.50 and a static one of 11.5, with the lowest vibration at 78 cm⁻¹. That relaxation, and any run in PBEsol with phonons or Berry phases, count in this record's times, but not in its values.", "The remaining notes are on the crystal's structure and ground state.", "The crystal's relaxation began in space group R-3 with 13 atoms in the primitive cell, and didn't keep that symmetry."]}, "run_times": {"this_property": ["r²SCAN+U finite-difference Γ-point phonons with their ground state (26 atoms, 36 k-points, spin-polarised): 3.1 h on 16 vCPUs (AMD EPYC).", "r²SCAN+U single point with Berry-phase polarisation, 79 runs (26 atoms, 45 k-points, spin-polarised): 92 s to 2.8 min each on 16 vCPUs (AMD EPYC), summing to 2.8 h.", "HSE06 single point (26 atoms, 12 k-points, spin-polarised): 6.7 min on 16 vCPUs (AMD EPYC).", "HSE06 DFPT permittivity and Born charges with their ground state (26 atoms, 12 k-points, spin-polarised): 22 min on 32 vCPUs (AMD EPYC).", "PBEsol+U single point, 2 runs (26 atoms, 36 k-points, spin-polarised): 12 to 18 s each on 16 vCPUs (AMD EPYC).", "PBEsol+U search for the lowest filling of the orbitals (26 atoms, 12 k-points, spin-polarised, light settings): 24 s on 4 vCPUs (AMD EPYC).", "PBEsol+U relaxation, 2 runs (26 atoms, spin-polarised): 39 s (36 k-points, 8 steps) and 58 s (128 k-points, 2 steps) on 16 vCPUs (AMD EPYC).", "PBEsol+U single point with band energies, 2 runs (26 atoms, 128 k-points, spin-polarised): 51 s (bands at 32 k-points) and 92 s (bands at 136 k-points) on 16 vCPUs (AMD EPYC).", "PBEsol+U DFPT Γ-point phonons, permittivity and Born charges with their ground state (26 atoms, 54 k-points, 96-point k-mesh for the field's response in a reduced basis, spin-polarised): 2.2 h on 16 vCPUs (AMD EPYC).", "Together these used 145 vCPU-hours."]}}